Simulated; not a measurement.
{"formula": "Sr2CmO4", "space_group": "Pbam", "property": "electric field gradients and quadrupole couplings", "method": {"name": "r²SCAN", "program": "dft", "known_error": "In our tests on 74 crystals, none a known magnet or with a U, 83 quadrupole couplings lay typically 10% from the measured ones, but small ones can be far off, and in four salts with nearly degenerate d orbitals Fe's Mössbauer splittings were mostly 1.6 to 3 times too large."}, "notes": ["The gradients are for atoms at rest. Vzz is the tensor's principal value of largest size. A coupling is the size of eQVzz/h, for the isotope's tabulated quadrupole moment Q (Stone, IAEA, INDC(NDS)-0833, 2021). A site's number counts its element's sites in the structure's order.", "Spin–orbit coupling is left out, which can move the gradients at and beside Cm. In our tests it moved some heavy elements' by next to nothing, and Bi's in Bi₂Se₃ by over half.", "The gradients are those of the magnetic state, whose order, uneven filling of the orbitals or slight distortion can give a site a gradient or an asymmetry that the structure's symmetry forbids. Where it makes a site's atoms differ, the largest is given. An NQR line leaves out the hyperfine field of that order, which would split it.", "The remaining notes are on the crystal's structure and ground state.", "Nearly all the compounds of Cm from which the hull is built are copies of like elements' compounds, so a missing competing phase is likelier than usual.", "A partly filled 5f shell has several states in r²SCAN, and a calculation can end in one that is up to 0.1 eV per atom above the lowest, with another gap and another ranking of the magnetic orders.", "The ground state's moments on curium are the spins alone, without the orbital moments that spin–orbit coupling brings. The real moments on curium, and their order, may be quite different, or they may vanish.", "r²SCAN puts the filled 5f levels of curium too high and the empty ones too low, so the real gap may be much wider than r²SCAN's, as it was by 1.5 to 2 eV in our tests of three dioxides.", "r²SCAN can choose the wrong magnetic order, or give one to a crystal that really has none."], "caution": "Some of these results are doubtful; see the notes after them.", "values": {"sites": {"Sr": {"Vzz_1e21_V_per_m2": -5.04, "asymmetry": 0.43, "isotope": "87Sr", "quadrupole_coupling_size_MHz": 37.2, "highest_NQR_line_MHz": 6.1}, "Cm": {"Vzz_1e21_V_per_m2": null}, "O1": {"Vzz_1e21_V_per_m2": -1.41, "asymmetry": 0.27, "Vzz_axis": "towards a neighbouring Sr", "isotope": "17O", "quadrupole_coupling_size_MHz": 0.875, "highest_NQR_line_MHz": 0.259}, "O2": {"Vzz_1e21_V_per_m2": 5.11, "asymmetry": 0.15, "Vzz_axis": "towards a neighbouring Cm", "isotope": "17O", "quadrupole_coupling_size_MHz": 3.16, "highest_NQR_line_MHz": 0.944}}}, "structure": {"cell": {"a": 6.169, "b": 10.082, "c": 3.627}, "sites": [["Sr", "4g", 0.0696, 0.3227, 0], ["Cm", "2b", 0, 0, 0.5], ["O", "4g", 0.2311, 0.0478, 0], ["O", "4h", 0.1368, 0.8085, 0.5]], "relaxed_in": "r²SCAN", "starting_structure": "a guess, made by putting other elements into another crystal's structure, with its cell estimated from like compounds, by learned potentials and a fit to DFT's volumes"}, "ground_state": {"method": "r²SCAN", "program": "dft", "energy_above_hull_meV_per_atom": 0, "magnetic_order": "antiferromagnetic"}, "notes_on_the_results": {"notes": ["In 10²¹ V/m², Vzz comes out as +35.6 (asymmetry 0.86) at Cm. That isn't given as a value, since the f shell may be partly filled, and this calculation can't be relied on for which of its orbitals are filled.", "By Löwdin's projections, O1's p orbital along the axis of Vzz holds 1.66 electrons, and the two across it 1.64 each on average; O2's p orbital along the axis of Vzz holds 1.49 electrons, and the two across it 1.68 each on average. These counts move charge from anions to cations, so they compare only between sites with like neighbours, and to about 0.03 electron. In our tests an imbalance of under 0.2 electron followed the gradient poorly.", "Where the asymmetry is near 1, Vzz's sign and axis say little."]}, "run_times": {"this_property": ["r²SCAN single point with electric field gradients (28 atoms, 90 k-points, spin-polarised): 12 s on 16 vCPUs (AMD EPYC).", "r²SCAN single point (28 atoms, 90 k-points, spin-polarised): 15 s on 16 vCPUs (AMD EPYC).", "Together these used 7.2 vCPU-minutes."]}}